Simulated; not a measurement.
{"formula": "TlSbS2", "space_group": "P-1", "property": "relaxed structure and ground state", "method": {"name": "SCAN", "program": "VASP 6.6.1", "in_general": "The crystal is relaxed with density functional theory in VASP, a plane-wave PAW code, using SCAN, a meta-GGA functional, with spin. DFT starts from a learned potential's guess (PET-MAD or PET-OMat) where that lies near the starting structure, and from the starting structure too where the guess goes far. A few collinear magnetic orders are tried wherever a moment survives, and the relaxation keeps the starting symmetry unless such an order lowers it. All this is at 0 K, for perfectly ordered crystals, without zero-point energy, spin–orbit coupling, a Hubbard U or long-range dispersion forces. VASP gives the energies, forces and stresses, and our own optimiser moves the atoms and the cell, with the stress corrected for the finite cutoff.", "caveats": ["Spin–orbit coupling, which is left out, may narrow this gap. In our tests on 202 insulators with thallium, pooled over methods from PBE and r²SCAN to hybrids and G₀W₀, it took 0.15 eV off the gap in the median, and up to 1.0."]}, "structure": {"cell": {"a": 6.198, "b": 6.429, "c": 11.853, "alpha": 101.5, "beta": 97.21, "gamma": 104.15}, "sites": [["Tl", "2i", 0.0657, 0.3037, 0.1626], ["Tl", "2i", 0.4024, 0.72, 0.5854], ["Sb", "2i", 0.0976, 0.2135, 0.6559], ["Sb", "2i", 0.471, 0.7916, 0.095], ["S", "2i", 0.0852, 0.1793, 0.4052], ["S", "2i", 0.1289, 0.2126, 0.8803], ["S", "2i", 0.4812, 0.8122, 0.8622], ["S", "2i", 0.5009, 0.7861, 0.3259]], "relaxed_in": "SCAN", "starting_structure": "a measured one from the Crystallography Open Database", "before_relaxation": {"space_group": "P-1", "cell": {"a": 6.123, "b": 6.293, "c": 11.838, "alpha": 101.34, "beta": 98.39, "gamma": 103.21}, "sites": [["Tl", "2i", 0.0616, 0.3084, 0.1619], ["Tl", "2i", 0.3944, 0.7154, 0.582], ["Sb", "2i", 0.0961, 0.2163, 0.6583], ["Sb", "2i", 0.4641, 0.7844, 0.093], ["S", "2i", 0.088, 0.18, 0.4044], ["S", "2i", 0.132, 0.221, 0.8806], ["S", "2i", 0.485, 0.811, 0.8603], ["S", "2i", 0.499, 0.778, 0.3231]]}}, "values": {"volume_Å3_per_atom": 27.58, "density_g_per_cm3": 5.87, "formation_energy_eV_per_atom": -0.36, "band_gap_eV": 1.63, "least_direct_gap_eV": 1.64, "magnetic_order": "none"}, "measured": ["Measured at an unlisted temperature: a = 6.123 Å, b = 6.293 Å, c = 11.838 Å, α = 101.34°, β = 98.39° and γ = 103.21° (Rey et al., Acta Crystallographica C, 1983; COD 9007704). The relaxed volume is 3.4% larger. In the measured cell, the relaxed fractional coordinates put every atom within 0.06 Å of its measured place."], "notes_on_the_results": {"notes": ["Relaxed TlSbS₂: space group P-1, 16 atoms in the primitive cell, 27.58 Å³ per atom, 5.87 g/cm³", "Neighbours: Tl1 has 7 S at 3.11 to 3.70 Å. Tl2 has 6 S at 3.02 to 3.63 Å, 1 Sb at 3.65 Å and 1 Tl at 3.68 Å [1 more S at 3.77 Å]. Sb1 has 4 S at 2.42 to 2.93 Å and 1 Tl at 3.65 Å [SbS₄, with angles of 84 to 174°]. Sb2 has 4 S at 2.43 to 2.80 Å [SbS₄, with angles of 86 to 175°]. S1 and S3 have 2 Sb (1 at 2.42 to 2.43 and 1 at 2.80 to 2.93 Å) and 3 Tl at 3.07 to 3.25 Å. S2 and S4 have 2 Sb at 2.47 to 2.73 Å (92 to 94° apart) and 3 Tl at 3.02 to 3.70 Å. The shortest Sb–Sb distance is 3.74 Å.", "The strongest bonds, judged by their lengths, form layers, and the shortest contact between those is Tl–S at 3.58 Å.", "DFT ends in this structure both from the starting structure and from a learned potential's guess.", "Formation energy: −0.360 eV per atom, from hcp Tl (space group P6_3/mmc), rhombohedral Sb (space group R-3m) and orthorhombic S₈ (space group Fddd).", "Magnetism: no moments survive from a start with parallel spins.", "Band gap (SCAN): 1.63 eV, indirect, from a point near k = (−0.43, 0.14, 0.16) to a point near k = (0.42, −0.4, 0.3). The least direct gap is 1.64 eV, at a point near k = (−0.43, 0.14, 0.16). Spin–orbit coupling, which is left out, may narrow this gap. In our tests on 202 insulators with thallium, pooled over methods from PBE and r²SCAN to hybrids and G₀W₀, it took 0.15 eV off the gap in the median, and up to 1.0. Here k is in the reciprocal axes of the conventional cell."]}, "run_times": {"this_calculation": ["VASP, SCAN single point, 2 runs (16 atoms, 18 k-points, spin-polarised, light settings): 4.8 to 7.7 min each on 16 vCPUs (AMD EPYC).", "The learned potential PET-OMat, finite-difference Hessian to precondition DFT's relaxation, 3 runs (16 atoms): 11 to 12 s each on 4 vCPUs, summing to 35 s.", "VASP, SCAN relaxation, 2 runs (16 atoms): 24 min (8 k-points, 14 steps) and 45 min (18 k-points, 20 steps) on 16 vCPUs.", "VASP, SCAN relaxation (16 atoms, 60 k-points, 14 steps): 33 min on 32 vCPUs (Intel Xeon).", "VASP, SCAN single point with band energies (16 atoms, 24 k-points, bands at 210 k-points): 22 min on 16 vCPUs (AMD EPYC).", "Together these used 45 vCPU-hours."]}}